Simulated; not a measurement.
{"material": "an amorphous solid of 66.7% C, 33.3% H by atoms, at 1.8 g/cm³", "nominal_atomic_percent": {"C": 66.7, "H": 33.3}, "how_its_cells_were_made": "Learned potentials (NEPs) cooled 6 melts of about 132 atoms (starting temperature 4000 K) at 35 to 140 K/ps, at the stated density. Of several coolings of each, the amorphous one of lowest energy was annealed by the learned potential PET-MAD. The amorphous ones were 6 from NEP89. VASP, in r²SCAN+rVV10 without spin, then relaxed each glass's atoms at 0 K. Springs hindered gas molecules from forming while it was hot. The density is an input. So fast a quench leaves far more dangling bonds than a real film has, and the composition may really crystallise or unmix.", "cell": "Number 1 of 6. One cell's values scatter about the glass's.", "atoms_in_the_cell": {"C": 88, "H": 44}, "structure": {"method": "A learned potential's quench, last relaxed in r²SCAN+rVV10 by our DFT code.", "cubic_cell_side_angstrom": 10.053, "positions_angstrom": {"C": [[9.21, 5.38, 0.59], [5.68, 8.03, 4.94], [0.66, 6.85, 5.46], [7.43, 3.77, 1.53], [9.59, 1.12, 7.62], [5.68, 6.62, 5.1], [2.33, 1.99, 2.48], [6.95, 4.51, 5.29], [3.37, 8.45, 7.18], [8.16, 6.62, 5.01], [6.84, 8.59, 4.44], [7.22, 7.68, 8.55], [1.19, 6.61, 9.73], [0.35, 7.33, 1.84], [1.95, 1.97, 6.28], [9.24, 8.79, 4.52], [3.47, 8.0, 5.86], [5.74, 2.32, 5.43], [9.78, 3.55, 2.24], [3.19, 0.68, 8.01], [0.8, 4.37, 9.0], [5.71, 3.76, 5.31], [9.42, 6.0, 5.29], [1.97, 1.17, 7.43], [2.83, 8.03, 8.5], [6.14, 9.55, 9.72], [6.44, 3.2, 0.5], [3.23, 2.43, 5.72], [2.82, 5.54, 8.35], [3.2, 3.81, 5.38], [0.68, 2.61, 6.06], [2.88, 1.32, 0.24], [8.33, 0.58, 8.3], [4.25, 5.78, 1.64], [7.44, 2.83, 7.8], [1.97, 6.02, 5.35], [4.45, 5.89, 5.2], [7.42, 8.73, 9.65], [4.15, 4.81, 0.72], [9.44, 4.63, 5.51], [0.42, 7.92, 4.36], [4.31, 5.44, 8.22], [9.13, 0.22, 0.68], [3.42, 2.57, 0.0], [6.75, 1.83, 9.99], [0.68, 3.94, 5.57], [0.91, 7.52, 3.18], [0.42, 5.43, 9.8], [4.92, 4.85, 9.49], [2.0, 8.74, 0.7], [9.25, 6.38, 1.79], [8.07, 7.97, 4.63], [0.79, 0.73, 8.05], [4.51, 1.64, 5.66], [2.05, 4.4, 8.37], [2.26, 6.74, 8.81], [8.19, 3.94, 5.64], [7.17, 1.74, 5.47], [8.62, 9.64, 9.43], [1.93, 4.58, 5.37], [5.17, 6.94, 1.53], [6.21, 0.72, 0.54], [5.51, 0.1, 3.06], [4.45, 8.94, 5.08], [2.77, 8.98, 9.55], [8.88, 3.96, 1.09], [6.93, 5.91, 5.07], [8.11, 2.63, 6.37], [9.06, 0.1, 4.66], [4.46, 4.47, 5.22], [2.33, 1.0, 1.49], [3.42, 3.56, 0.97], [1.84, 9.75, 1.64], [2.88, 3.23, 2.23], [6.84, 9.91, 3.73], [1.12, 7.59, 0.74], [4.47, 0.16, 5.99], [3.24, 6.62, 5.41], [3.07, 0.3, 9.33], [4.23, 9.52, 3.67], [6.06, 4.1, 9.4], [5.39, 0.51, 1.77], [8.5, 7.19, 7.94], [6.75, 3.98, 8.15], [9.51, 2.08, 6.64], [7.66, 0.71, 4.69], [7.46, 1.75, 8.71], [3.82, 9.84, 7.1]], "H": [[4.58, 4.76, 7.42], [7.01, 4.7, 1.92], [2.9, 3.96, 3.02], [3.97, 2.71, 9.13], [7.53, 9.77, 2.89], [9.29, 7.09, 8.68], [9.05, 3.27, 0.26], [4.75, 6.41, 7.98], [8.86, 7.89, 7.19], [4.37, 0.37, 1.43], [5.89, 9.86, 8.71], [1.91, 1.78, 3.46], [9.24, 5.82, 2.73], [9.38, 3.9, 3.19], [9.86, 2.46, 2.31], [1.25, 9.56, 2.52], [3.67, 5.71, 2.55], [6.67, 4.8, 7.46], [8.39, 5.69, 9.99], [7.79, 0.03, 7.51], [0.63, 7.29, 6.46], [4.62, 7.88, 1.46], [9.52, 9.48, 1.32], [3.88, 8.72, 3.01], [0.22, 3.46, 8.94], [0.88, 0.06, 8.88], [7.58, 8.22, 0.56], [3.43, 0.2, 3.72], [5.32, 8.9, 10.03], [7.41, 3.07, 2.37], [6.66, 6.84, 8.98], [2.44, 3.49, 7.96], [9.43, 9.01, 9.08], [9.92, 0.94, 0.49], [8.37, 0.74, 1.24], [5.54, 3.05, 1.11], [5.81, 6.85, 0.66], [1.8, 6.88, 3.27], [0.73, 3.96, 2.12], [6.57, 8.09, 7.76], [8.31, 6.95, 1.83], [5.8, 7.02, 2.42], [9.92, 0.75, 4.69], [8.39, 6.21, 7.48]]}}, "density": {"method": "It's an input.", "g_per_cm3": 1.8}, "pressure": {"method": "The static pressure at that density, in r²SCAN+rVV10 by our DFT code.", "known_error": "It was within 1.5 GPa of VASP's in 19 films. It depends on the quench, and isn't a prediction of a deposited film's stress.", "gpa": -0.2}, "thermal_conductivity": {"method": "Calculated by the harmonic theory of Allen and Feldman, in r²SCAN+rVV10 without spin, by our plane-wave PAW DFT code. That relaxed the cell's atoms again at its volume, to 0.003 eV/Å, and found its force constants by perturbation theory, at 500 eV and the k-point (¼, ¼, ¼). They were interpolated to 4×4×4 wavevectors. The long-ranged forces of the Born charges are left out in this cell, where the filled and empty levels at that k-point, which may be a defect's, lie within 0.5 eV, and the levels there are smeared by 0.05 eV. A mode's diffusivity sums its couplings to the others by the heat flux, and we gave that sum's delta function a Gaussian's standard deviation of 2.5 meV, which is four spacings of the lower half of the modes. The modes have Bose–Einstein statistics, and the structure is frozen at every temperature. Anharmonicity, the long free paths of sound waves, any electrons' heat and a film's interfaces are left out.", "known_error": "It failed its check, and can read far too low. For 17 films of silicon nitride, silicon and carbon at room temperature, it gave a median 0.7 of the measured value, and 0.4 to 1.0 for eight in ten. It told them apart no better than one constant does. Hydrogenated silicon came out at a third of the measured value, and a bulk diamond-like carbon at under a tenth. Three carbon films read 0.8 to 1.5 at room temperature, and 0.4 to 0.9 at 100 K.", "at_300_k_w_per_m_k": 1.16, "along_x_y_and_z_at_300_k_w_per_m_k": [1.52, 1.35, 0.606], "by_temperature_w_per_m_k": {"100 K": 0.339, "150 K": 0.566, "200 K": 0.787, "250 K": 0.987, "300 K": 1.16, "400 K": 1.42, "500 K": 1.6, "600 K": 1.72}}, "run_times": ["r²SCAN+rVV10 relaxation, perturbation theory and Allen–Feldman sums in our DFT code (132 atoms): 611 s on 16 vCPUs (AMD EPYC)."]}